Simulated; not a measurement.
{"formula": "C5H5N2NaO4", "space_group": "P-1", "property": "band gap", "method": {"name": "HSE06, without phonons or spin–orbit coupling, but for the values that name the coupling", "program": "dft", "known_error": "In our tests on 150 semiconductors to which it gave 1 to 4 eV, HSE06 missed the measured gap by 0.3 eV on average, and was up to about 1 eV too narrow in ionic ones."}, "notes": ["HSE06's band edges were sought on its k-mesh, at points where the ground state's bands lie at or near their edges, and where its own levels pointed to a narrower gap. So a place that symmetry doesn't fix is usually taken from those bands, and is only rough.", "Coordinates of k are in the reciprocal axes of the conventional cell."], "structure": {"cell": {"a": 3.508, "b": 10.077, "c": 10.629, "alpha": 108.53, "beta": 99.58, "gamma": 94.17}, "sites": [["Na", "2i", 0.2467, 0.1107, 0.4249], ["C", "2i", 0.3902, 0.2204, 0.163], ["C", "2i", 0.4081, 0.1719, 0.8702], ["C", "2i", 0.4338, 0.7071, 0.0247], ["C", "2i", 0.4417, 0.6819, 0.8878], ["C", "2i", 0.4395, 0.1669, 0.7379], ["O", "2i", 0.0896, 0.4627, 0.8227], ["O", "2i", 0.1829, 0.719, 0.513], ["O", "2i", 0.2752, 0.5356, 0.6678], ["O", "2i", 0.306, 0.0643, 0.6321], ["N", "2i", 0.2532, 0.1399, 0.2055], ["N", "2i", 0.2606, 0.5548, 0.7899], ["H", "2i", 0.0461, 0.6417, 0.4327], ["H", "2i", 0.2403, 0.6709, 0.5789], ["H", "2i", 0.2589, 0.0812, 0.8843], ["H", "2i", 0.2863, 0.6208, 0.0464], ["H", "2i", 0.4054, 0.738, 0.2703]], "relaxed_in": "r²SCAN+rVV10", "starting_structure": "a measured one from the Crystallography Open Database"}, "values": {"band_gap_eV": 2.58, "gap_type": "indirect", "valence_top_at": "Γ", "conduction_bottom_at": "zone-boundary point k = (0.5, −0.5, 0)", "least_direct_gap_eV": 3.09, "least_direct_gap_at": "near k = (−0.34, 0.12, 0.11)", "band_gap_with_spin_orbit_eV": 2.58}, "ground_state": {"method": "r²SCAN+rVV10", "program": "dft", "energy_above_hull_meV_per_atom": 417, "band_gap_eV": 1.94, "magnetic_order": "none"}, "notes_on_the_results": {"notes": ["Spin–orbit coupling doesn't change the gap in r²SCAN on this structure, and so is taken not to change HSE06's."]}, "run_times": {"this_property": ["HSE06 single point with band energies (34 atoms, 36 k-points, bands at 7 k-points): 42 s on 16 vCPUs (AMD EPYC).", "r²SCAN single point, 2 runs (34 atoms): 6 s (36 k-points) and 14 s (126 k-points) on 16 vCPUs (AMD EPYC).", "r²SCAN single point with band energies, 3 runs (34 atoms, 36 k-points): from 7 s (bands at 15 k-points) to 13 s (bands at 85 k-points) on 16 vCPUs (AMD EPYC), summing to 29 s.", "r²SCAN+SOC single point with band energies (34 atoms, 36 k-points, with a search for the band edges over many further k-points): 31 s on 16 vCPUs (AMD EPYC).", "Together these used 33 vCPU-minutes.", "Of these, the runs added for a study of the band edges with spin–orbit coupling (methods run: r²SCAN, r²SCAN+SOC) used 21 vCPU-minutes.", "A calculation may also rest on runs that weren't added for it."]}}